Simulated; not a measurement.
{"formula": "Cu6Zn3As4S12", "space_group": "R3", "property": "a calculation that gave no result", "of": {"calculation": "a switching path"}, "method": {"name": "a switching path, for the crystal as relaxed in r²SCAN", "program": "The DFT code for the ground state"}, "notes": ["The remaining notes are on the crystal's structure and ground state.", "r²SCAN puts Cu's and Ag's filled d levels too high, so such a compound's gap is typically 0.6 to 1.1 eV too narrow, and can close."], "structure": {"cell": {"a": 13.43, "c": 9.141}, "sites": [["Cu", "9b", 0.037, 0.592, 0], ["Cu", "9b", 0.0526, 0.1674, 0.6776], ["Zn", "9b", 0.1067, 0.3584, 0.9963], ["As", "3a", 0, 0, 0.3121], ["As", "9b", 0.1629, 0.1168, 0.9969], ["S", "9b", 0.0311, 0.5977, 0.7501], ["S", "9b", 0.0453, 0.1694, 0.4274], ["S", "9b", 0.1052, 0.3551, 0.7393], ["S", "9b", 0.1921, 0.1317, 0.7541]], "relaxed_in": "r²SCAN", "starting_structure": "a calculated one from the Materials Cloud three-dimensional crystals database, as copied in the data set Massive Atomic Diversity"}, "ground_state": {"method": "r²SCAN", "program": "dft", "energy_above_hull_meV_per_atom": 32, "magnetic_order": "none"}, "notes_on_the_results": {"notes": ["The polarisation would be the change from a reference, a non-polar structure halfway to the reversed crystal, and each one that DFT was given couldn't be relaxed, or changed too far as it relaxed. The search found only far references, which take a large shear, or a shift of over 1.2 Å for some atom or 0.56 Å as a root mean square. A real crystal may well not switch by so long a route."]}, "run_times": {"this_calculation": ["r²SCAN relaxation, 2 runs (25 atoms): 1.8 min (45 k-points, 10 steps) and 2.7 min (3×3×3 k-mesh, 30 steps) on 16 vCPUs (Intel Xeon).", "r²SCAN single point (25 atoms, 80 k-points): 47 s on 16 vCPUs (Intel Xeon).", "Together these used 85 vCPU-minutes."]}}